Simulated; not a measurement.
{"formula": "Li6V2O7", "space_group": "P-1", "property": "altermagnetism and spin splitting", "method": {"name": "r²SCAN+U (U = 1 eV on V)", "program": "dft", "known_error": "Its classing of a given order agreed with a second analysis for all 137 antiferromagnets in our tests, so it is as sure as the calculated order and structure."}, "notes": ["The remaining notes are on the crystal's structure and ground state.", "r²SCAN+U can choose the wrong magnetic order, or give one to a crystal that really has none.", "A U can give moments to a compound with one d electron that really has none, as it does the metal SrVO₃, and VO₂, whose ions really pair."], "values": {"is_altermagnet": false, "largest_spin_moment_within_a_sphere_μB": 0.75}, "structure": {"cell": {"a": 5.023, "b": 5.015, "c": 5.713, "alpha": 87.48, "beta": 71.16, "gamma": 78.93}, "sites": [["Li", "2i", 0.2503, 0.5761, 0.4334], ["Li", "2i", 0.2691, 0.1268, 0.159], ["Li", "2i", 0.2993, 0.1468, 0.6978], ["V", "2i", 0.2523, 0.6443, 0.9263], ["O", "1a", 0, 0, 0], ["O", "2i", 0.0008, 0.4952, 0.2292], ["O", "2i", 0.4699, 0.7575, 0.6444], ["O", "2i", 0.4775, 0.7241, 0.1254]], "relaxed_in": "r²SCAN+U (U = 1 eV on V)", "starting_structure": "a calculated one from the Open Quantum Materials Database"}, "ground_state": {"method": "r²SCAN+U", "program": "dft", "energy_above_hull_meV_per_atom": 22, "magnetic_order": "antiferromagnetic"}, "notes_on_the_results": {"notes": ["In the calculated order, spins are parallel out to 3.02 Å, and opposed in all of the V–V pairs at 3.91 Å and in none at 4.84 Å. The real crystal's pattern can be another.", "It isn't an altermagnet, since a translation takes one spin's atoms to the other's, which makes the two spins' bands the same at every k-point. None of the orders that were searched is one."]}}